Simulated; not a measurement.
{"formula": "Sr2(NO3)(OH)3", "space_group": "P-62m", "property": "Pockels effect", "method": {"name": "r²SCAN perturbation theory for χ⁽²⁾, the Raman tensors, the Born charges and the vibrations at Γ, in a clamped cell at 0 K and at low optical frequency", "program": "The DFT code, with our own scripts for combining those by Veithen, Gonze and Ghosez's formula", "known_error": "In our tests on ten bulk crystals with gaps over 1.5 eV in r²SCAN, a main entry was typically 16% from the measured one and 0.6 to 1.3 times it, but three or four times off against films of AlN and GaN, and other entries were rougher."}, "notes": ["r is in Voigt's notation, with x along a and z along c. Symmetry gives the entries that aren't listed, and all change sign in the inverted crystal.", "Each largest value is over all polarisations of the light and directions of the field. The field's sense, which isn't given, is the one that makes r positive, and its parts' signs follow that.", "A field E changes the refractive index n by −n³rE/2.", "The groups that contain hydrogen are held in one orientation here. In a real crystal such groups often turn or are disordered, which can average their share of the effect away.", "The remaining notes are on the crystal's structure and ground state.", "The gap in r²SCAN is typically 20 to 30% too narrow, by our tests."], "structure": {"cell": {"a": 6.596, "c": 3.555}, "sites": [["Sr", "2c", "1/3", "2/3", 0], ["N", "1a", 0, 0, 0], ["H", "3g", 0.3082, 0, 0.5], ["O", "3f", 0.8102, 0, 0], ["O", "3g", 0.4543, 0, 0.5]], "relaxed_in": "r²SCAN", "starting_structure": "a measured one from the Crystallography Open Database"}, "values": {"largest_r_pm_per_V": 0.08, "largest_n3r_pm_per_V": 0.39, "largest_n3r_over_the_permittivity_along_the_field_pm_per_V": 0.05, "of_the_largest_r": {"light_polarised": "along a", "field": "along a", "electrons_part_pm_per_V": 0.25, "ions_part_pm_per_V": -0.17, "clamped_permittivity_along_the_field": 7.77, "vibrations_that_give_most": [{"frequency_cm-1": 253, "part_pm_per_V": -0.38, "kinetic_energy": "83% on O and 14% on Sr"}, {"frequency_cm-1": 123, "part_pm_per_V": 0.21, "kinetic_energy": "46% on O, 41% on Sr and 11% on N"}, {"frequency_cm-1": 1415, "part_pm_per_V": -0.15, "kinetic_energy": "70% on N and 29% on O"}]}, "r_pm_per_V": {"r11": 0.08}, "electrons_parts_pm_per_V": {"r11": 0.25}, "ions_parts_pm_per_V": {"r11": -0.17}, "refractive_indices_for_light_polarised": {"across c": 1.67, "along c": 1.59}}, "ground_state": {"method": "r²SCAN", "program": "dft", "energy_above_hull_meV_per_atom": 0, "magnetic_order": "none"}, "notes_on_the_results": {"notes": ["The electrons' response keeps r²SCAN's own gap, which is about 3.4 eV on its k-mesh, though a mesh can miss the band edges. The cell is clamped, as above its acoustic resonances, so the part that a piezoelectric strain adds is left out.", "An assumed error of 0.06 eV/Å² in the force constants could change the largest r by about 0.03 pm/V.", "The product n³r is largest for about the same light and field as r.", "The ratio of n³r to the clamped permittivity along the field is largest for about the same light and field as r."]}, "run_times": {"this_property": ["r²SCAN DFPT Raman tensors and χ⁽²⁾ with their ground state (12 atoms, 45 k-points, further k-points of its own for the field's response): 19 s on 16 vCPUs (AMD EPYC).", "r²SCAN DFPT Γ-point phonons, permittivity and Born charges with their ground state (12 atoms, 112 k-points, further k-points of its own for the field's response): 17 s on 16 vCPUs (AMD EPYC).", "Together these used 9.6 vCPU-minutes."]}}